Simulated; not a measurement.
{"formula": "Fr2RaZn3F12", "space_group": "R-3m", "property": "orbital make-up of the electronic states", "method": {"name": "r²SCAN, with Löwdin's projections of the states", "program": "our DFT code", "known_error": "In our tests on 61 crystals, our DFT code and VASP agreed within 0.05 eV on a centre and 1 point on a share nine times in ten, but another choice of orbitals often changes a share by 10 to 60% of itself, and typically moves a centre by 0.1 eV, or by 0.3 for an early metal's d and 0.7 for a metal's p."}, "notes": ["Our DFT code projects the states on free atoms' orbitals, made orthogonal by Löwdin's method, and our own script averages over energy, so counts and shares are approximate.", "A shell's centre is the mean energy of the middle 80% of its filled states, over all its element's atoms, and its marks are the means around their 10% and 90% points. Its count includes its share of the bonds, so a formally empty shell has one too.", "What a shell has below the lowest energy that is counted, as in the 2s bands of N, O and F, is left out, so its count can be short.", "In our tests against measurement (in arXiv:1505.05245 and arXiv:2007.11150), r²SCAN put the d states of Zn and Cd 1.6 to 3.2 eV too high.", "Energies are from the Fermi level, and states are counted down to −12 eV, or −17 for Zn 3d. A shell may have gaps between its marks, so its centre is a mean and needn't be a level. Weight in a distant band can pull a mark far out, and the centre too.", "Densities of states are of both spins, and are converged to about 5%, except beside narrow peaks and in dips. Those at the Fermi level are averaged over about 0.1 eV, so beside a steep edge they take in its tail.", "The empty d shell of Fr isn't projected on, though those of Ca, Sr and Ba are. So the other atoms' figures take in part of that weight, and can read up to about a fifth higher than they would beside one of those three.", "The rest of the states lies in shells that aren't named, such as most elements' outer s, or in no orbital, as between the atoms. Most metals' empty p shells aren't projected on, so their neighbours' counts and shares take in part of that weight.", "The empty d shell of Ra is projected on for the shares, and not for the counts.", "The d shell of Ra is wide enough to take in part of the neighbours' states, so its weight at the Fermi level can be too high.", "The values leave out spin–orbit coupling.", "The remaining notes are on the crystal's structure and ground state.", "Nearly all the compounds of Fr and Ra from which the hull is built are copies of like elements' compounds, so a missing competing phase is likelier than usual.", "Without a U, r²SCAN can turn an insulating oxide or halide with moments into a metal.", "r²SCAN can give a metal moments that are too large, or that the real one lacks, and can choose the wrong order."], "caution": "The crystal's structure or ground state is in some doubt; see the notes after the results.", "structure": {"cell": {"a": 7.635, "c": 18.153}, "sites": [["Fr", "6c", 0, 0, 0.3926], ["Ra", "3a", 0, 0, 0], ["Zn", "9d", 0.5, 0, 0.5], ["F", "18h", 0.1234, 0.8766, 0.1484], ["F", "18h", 0.1459, 0.8541, 0.7311]], "relaxed_in": "r²SCAN", "starting_structure": "a guess, made by putting other elements into another crystal's structure, with its cell estimated from like compounds, by learned potentials and a fit to DFT's volumes"}, "values": {"filled_shells": {"Zn 3d": {"electrons_per_atom": 9.7, "centre_eV": -4.35, "lower_mark_eV": -5.5, "upper_mark_eV": -1.6}, "F 2p": {"electrons_per_atom": 5.7, "centre_eV": -2.14, "lower_mark_eV": -4.8, "upper_mark_eV": -1.0}}, "states_at_the_fermi_level_per_eV_per_atom": 0.23, "mean_states_per_eV_per_atom_in_ranges_from_the_fermi_level": {"−1.5 to 0 eV": 1.01, "−0.3 to 0 eV": 0.19, "0 to 0.3 eV": 0.37, "0 to 1.5 eV": 0.073}, "shares_at_the_fermi_level_percent": {"F 2p": 68, "Zn 3d": 29, "the rest": 3}, "states_at_the_fermi_level_per_eV_per_atom_of_its_element": {"Ra 6d": 0.008, "Zn 3d": 0.4, "F 2p": 0.23}}, "ground_state": {"method": "r²SCAN", "program": "our DFT code", "energy_above_hull_meV_per_atom": 0, "magnetic_order": "ferromagnetic", "kind_of_order_is_decided_in_this_method": false}, "notes_on_the_results": {"notes": ["Within 1.5 eV of the Fermi level the density of states, per eV and atom and averaged over about 0.1 eV, is highest (2.51) at −1.30 eV. It stays above half of that from −2.03 to −1.02 eV, which reaches beyond those 1.5 eV. Within 1.5 eV of the Fermi level it is lowest (0.000) at the upper end of that range.", "The remaining notes are on the crystal's structure and ground state.", "The magnetic order is undecided, since the lowest states are too close to rank with confidence.", "The ground state's Fermi level lies about 0.3 eV below a gap of about 5.8 eV, with 2 holes between them for every 18 atoms."]}, "run_times": {"this_property": ["Our DFT code, r²SCAN single point with density of states, 2 runs (18 atoms, 6×6×6 k-mesh, 11×11×11 k-mesh for the density of states, spin-polarised): 87 s to 2.4 min each on 16 vCPUs (Intel Xeon).", "Of these, the runs added for the analysis of the shells (methods run: r²SCAN) used 39 vCPU-minutes.", "Of these, the runs added for the analysis of the Fermi level (methods run: r²SCAN) used 23 vCPU-minutes.", "A calculation may also rest on runs that weren't added for it."]}}